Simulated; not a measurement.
{"property": "migration barrier of a dopant or an impurity", "host": "GeO2", "host_structure": "α-quartz", "guest": "Ti", "defect": "interstitial Ti", "charge": 2, "unpaired_electrons": 0, "choice_of_charge": "A rough first look in r²SCAN tried the charges +4, +3 and +2. This one was taken as the lowest of those over part of the gap. It needn't be the stable one at a given Fermi level.", "definition": "The highest point of the lowest path that was found on which the guest can travel without end in at least one direction, counted from the defect's lowest form (a form is a relaxed local minimum), at a fixed charge and spin. As for diffusion in equilibrium, the path needn't pass through that form, though a guest that starts there has to get out of it first. The guest may take a host atom's site while that atom stays beside it (within 3.3 Å for the lowest form, unless the path has a lower one, and about 4.7 Å on the way, or 0.3 Å more in the larger cell). It leaves out the energy to form the defect, and any trapping at others.", "method": "Plane-wave PAW DFT in our DFT code, on the host's r²SCAN lattice, with the supercell fixed and all atoms free. Forms were relaxed from many starts and joined by climbing-image elastic bands, in r²SCAN at 420 eV, in 72 sites with one mean-value k-point. The search then went on from its low forms and hops in 243 sites with the Γ point. In all it took 196 relaxations and 166 bands in r²SCAN. r²SCAN's barrier is from single points on the deciding structures, at 520 eV with one mean-value k-point. HSE06's adds to each of those the change from r²SCAN to HSE06 in the 72-site cell, where both relaxed the forms and the bands. HSE06 had no search of its own. The barrier has no spin polarisation. Single points at 420 eV, with the searches' k-points, then tested the lowest form and the highest saddle against r²SCAN's triplet and, if that lay under 2.5 eV above, against a start with opposite spins. Warnings about magnetism can come from those. A charged cell has a uniform background, and no correction, which would nearly cancel in a barrier. There is no zero-point, thermal, spin–orbit or added dispersion term.", "known_errors": "Against measured barriers of interstitials, r²SCAN missed 13 in covalent semiconductors, mostly silicon, by 0.11 eV on average (at worst 0.75 too low); 5 of H, Li and He in TiO₂, SnO₂ and In₂O₃ by 0.42 eV on average (at worst 1.15 too low); and 10 loosely measured ones, most in nitrides, by 0.43 eV on average (at worst 1.15 too low). HSE06 did about as well. None was of a halogen or in HfO₂, ZrO₂ or Al₂O₃, and a measured barrier can include trapping or be along a harder direction. The search can miss a lower form or path. A second one, with other random starts and twice the effort, moved 3 of 97 barriers by over 0.1 eV. VASP, on the same structures, came within 0.02 eV of 18 r²SCAN barriers of closed-shell defects in hosts with a gap, on average, and 0.11 at worst.", "doubts": ["Some of these results are doubtful; see the notes after them."], "migration_barrier_eV": {"r2SCAN": 2.33, "HSE06": 2.2}, "r2SCAN_barrier_is_for_travel": "in all three dimensions", "directions": {"about": "These are r²SCAN's as relaxed, and those by extent count from form A. Directions and planes are in the conventional cell, and stand for their equivalents, which together may span more dimensions than one path does. All but the lowest had a lighter search, and so are upper bounds.", "r2SCAN_barriers_by_extent_of_travel_eV": {"in all three dimensions": 2.33}}, "path": {"about": "Structures and energies here are r²SCAN's as relaxed, before the final single points, and energies count from form A. A letter stands for all of a form's copies by symmetry, and a hop may be taken either way. Up to five of the lowest forms are listed, with those on the path. Other atoms than those named may lie well off their sites.", "forms": {"A": {"r2SCAN_energy_eV": 0.0, "is": "Ti between the sites, with a displaced Ge atom 3.1 Å from it. Nearest to the guest are 4 O at 1.74 to 2.04 Å."}, "B": {"r2SCAN_energy_eV": 0.31, "is": "Ti between the sites. Nearest to the guest are 3 O at 1.73 to 1.98 Å."}, "C": {"r2SCAN_energy_eV": 0.54, "is": "Ti 0.3 Å from a site of Ge, with a displaced Ge atom 3.0 Å from it. Nearest to the guest are 4 O at 1.77 to 1.93 Å."}, "D": {"r2SCAN_energy_eV": 0.58, "is": "Ti on a site of Ge, with a displaced Ge atom 3.0 Å from it. Nearest to the guest are 4 O at 1.76 to 1.92 Å."}, "E": {"r2SCAN_energy_eV": 0.61, "is": "Ti between the sites. Nearest to the guest are 4 O at 1.80 to 1.98 Å."}, "F": {"r2SCAN_energy_eV": 0.7, "is": "Ti between the sites, with a displaced Ge atom 3.4 Å from it. Nearest to the guest are 3 O at 1.77 to 1.82 Å and 1 O at 2.03 Å."}, "G": {"r2SCAN_energy_eV": 0.82, "is": "Ti 0.7 Å from a site of Ge, with a displaced Ge atom 2.8 Å from it. Nearest to the guest are 4 O at 1.75 to 1.91 Å."}, "H": {"r2SCAN_energy_eV": 1.27, "is": "Ti between the sites. Nearest to the guest are 4 O at 1.75 to 1.97 Å."}, "I": {"r2SCAN_energy_eV": 1.31, "is": "Ti between the sites. Nearest to the guest are 2 O at 1.74 to 1.80 Å and 1 O at 2.16 Å."}, "J": {"r2SCAN_energy_eV": 1.41, "is": "Ti between the sites. Nearest to the guest are 3 O at 1.80 to 1.83 Å and 1 O at 2.12 Å."}}, "hops": [{"hop": 1, "between": ["A", "H"], "largest_moves": "Ge by 2.4 Å and O by 1.2 Å", "r2SCAN_energies_along_it_eV": [0.0, 0.08, 0.51, 1.08, 1.26, 1.25, 1.3, 1.27]}, {"hop": 2, "between": ["H", "F"], "largest_moves": "Ge by 1.7 Å and O by 1.0 Å", "r2SCAN_energies_along_it_eV": [1.27, 1.36, 1.2, 0.97, 0.84, 0.74, 0.7]}, {"hop": 3, "between": ["F", "J"], "largest_moves": "Ti by 1.2 Å and Ge by 1.2 Å", "r2SCAN_energies_along_it_eV": [0.7, 0.79, 1.06, 2.33, 1.95, 1.68, 1.46, 1.41], "is_the_highest": true, "its_moments_or_occupations_change_on_the_way": true}, {"hop": 4, "between": ["I", "J"], "largest_moves": "Ge by 1.4 Å and Ti by 0.5 Å", "r2SCAN_energies_along_it_eV": [1.31, 1.41, 1.94, 1.48, 1.41]}, {"hop": 5, "between": ["I", "B"], "largest_moves": "O by 1.4 Å and Ge by 1.2 Å", "r2SCAN_energies_along_it_eV": [1.31, 1.39, 1.66, 1.43, 0.91, 0.6, 0.39, 0.31]}, {"hop": 6, "between": ["G", "B"], "largest_moves": "Ti by 1.3 Å", "r2SCAN_energies_along_it_eV": [0.82, 0.9, 0.6, 0.36, 0.31]}, {"hop": 7, "between": ["D", "G"], "largest_moves": "Ge by 2.5 Å and Ti by 0.8 Å", "r2SCAN_energies_along_it_eV": [0.58, 0.65, 0.67, 0.82, 0.84, 0.89, 0.85, 0.82]}, {"hop": 8, "between": ["D", "F"], "largest_moves": "Ti by 1.3 Å", "r2SCAN_energies_along_it_eV": [0.58, 0.65, 0.81, 0.74, 0.7]}], "a_sequence_of_hops_that_repeats": [1, 2, 3, 4, 5, 6, 7, 8, 2, 1], "at_the_highest_saddle": "Nearest to the guest are 4 O at 1.77 to 2.10 Å.", "in_HSE06": "Its value is from another path than this one, which comes close in r²SCAN."}, "r2SCAN_as_relaxed_by_sites_in_the_supercell_eV": {"72": 2.29, "243": 2.33, "72, for the larger cell's form and saddle": 2.37}, "structures": {"about": "The cells are the host's r²SCAN ones. The atoms are those within 4.5 Å of the guest, in Å from it, as r²SCAN relaxed them. The saddle needn't lie beside the lowest form.", "space_group": "P3_121 (152)", "conventional_cell_ang": [[4.986, 0.0, 0.0], [-2.493, 4.318, 0.0], [0.0, 0.0, 5.677]], "supercell_ang": [[-7.48, 12.955, 0.0], [-7.48, -12.955, 0.0], [0.0, 8.637, 17.032]], "lowest_form": ["Ti 0.00 0.00 0.00", "O -0.05 -0.80 1.54", "O 1.74 -0.34 -0.49", "O 0.45 1.79 0.20", "O -0.54 -1.34 -1.44", "O -2.29 -0.02 -0.20", "Ge -2.26 -1.65 -0.96", "Ge 2.70 1.46 0.42", "O -0.53 2.13 -2.31", "Ge 0.34 3.04 -1.11", "Ge 2.77 -1.70 -0.98", "O 2.47 1.00 2.17", "Ge 0.31 -1.91 2.89", "Ge 0.36 -1.98 -2.91", "O -2.36 -2.72 0.39", "O -2.62 0.94 2.39", "Ge -3.56 0.50 1.01", "O 2.68 -2.64 0.46", "O 1.95 -2.38 -2.36", "O 2.22 0.96 -3.26", "O -0.39 2.30 3.38", "O -0.26 -3.45 2.32", "O 0.22 -0.76 -4.13", "O 1.97 3.34 -1.64", "Ge -1.24 -3.95 0.96", "O -0.22 -4.27 -0.42", "O 1.99 -2.04 3.28", "Ge -2.05 2.51 2.91", "Ge -2.16 2.44 -2.90", "O -2.19 3.49 1.45", "O -3.05 -2.06 -2.41", "O -2.81 0.88 -3.33", "O -0.47 -1.25 4.29"], "highest_saddle": ["Ti 0.00 0.00 0.00", "O -1.19 1.29 0.26", "O 1.42 0.56 -1.26", "O -1.04 -1.36 1.15", "O -0.83 -0.47 -1.87", "O 1.67 0.18 1.62", "O 1.00 -2.28 -0.13", "Ge 1.97 1.60 0.46", "Ge 0.51 0.51 -2.78", "Ge -0.47 -2.98 0.60", "Ge -2.92 1.40 0.61", "Ge -2.11 -0.91 2.56", "O -0.52 2.14 2.93", "O -0.27 2.05 -3.04", "O -3.19 0.31 1.96", "O 1.65 3.14 1.24", "Ge 2.86 -0.90 2.40", "Ge -2.05 -0.91 -3.16", "O -3.71 0.82 -0.82", "O -1.34 -3.58 -0.77", "Ge 2.03 -3.09 -1.37", "O 1.98 -2.03 -2.78", "O -1.02 -0.44 3.83", "O 3.65 1.71 0.01", "O 1.93 -2.29 2.89", "O 3.95 -1.25 1.07", "Ge 0.49 3.50 2.50", "O -0.49 -3.95 2.00", "O 2.08 0.47 -3.92"]}, "notes_on_the_results": {"doubts": ["At the highest saddle the closed shell isn't the lowest electronic state. With opposite spins free to part, and no net moment, a single point is lower in HSE06, on r²SCAN's structure in the smaller cell, by 0.08 eV; in HSE06, at its own highest saddle in the smaller cell, by 0.27 eV. The barrier as calculated is the closed shell's, and so may be too high, though another hop, which wasn't tested, could limit its fall."]}, "warnings_in_any_run_including_those_set_aside": {"cutoff_below_recommended": "The cutoff of 420 eV is below the recommended 500 eV.", "changed_orbitals": "An atom's p, d or f electrons moved to other orbitals or atoms between two SCF runs.", "neb_electronic_states": "The barrier may be based on energies from two different electronic states.", "neb_end_point": "The first end point is at least 0.511 eV higher than another geometry on the same side of the energy maximum, so the barrier from this end point is underestimated.", "barrier_in_doubt": "The path is highest at an end point, so it has no barrier, to the accuracy of force_tolerance.", "gap_may_close": "The band gap may be spurious or overestimated because this calculation uses exact exchange with too few k-points.", "lost_moment": "An atom or the cell lost its initial magnetic moment."}, "run_times": ["a first look at one charge, with several r²SCAN relaxations side by side, in our DFT code (73 atoms): 451 s on 16 vCPUs (AMD EPYC).", "a stretch of the search, which is many r²SCAN relaxations and elastic bands, in our DFT code, 7 runs (73 to 244 atoms): 1,097 to 6,504 s each on 16 vCPUs (AMD EPYC).", "r²SCAN single point, in our DFT code, 2 runs (73 atoms): 16 to 32 s each on 16 vCPUs (AMD EPYC).", "r²SCAN single point, at the higher cutoff and on the finer mesh, in our DFT code, 5 runs (244 atoms): 55 to 98 s each on 16 vCPUs (AMD EPYC).", "relaxations in r²SCAN and then in HSE06, in our DFT code (73 atoms): 56 s on 16 vCPUs (AMD EPYC).", "elastic bands in r²SCAN and then in HSE06, with their ends' relaxations, in our DFT code, 4 runs (73 atoms): 522 to 786 s each on 16 vCPUs (AMD EPYC).", "HSE06 single point, in our DFT code (73 atoms): 95 s on 16 vCPUs (AMD EPYC).", "r²SCAN single points that test a closed shell against spin-polarised states, in our DFT code (244 atoms): 350 s on 16 vCPUs (AMD EPYC).", "r²SCAN and HSE06 single points that test a closed shell against spin-polarised states, in our DFT code, 2 runs (73 atoms): 199 to 259 s each on 16 vCPUs (AMD EPYC)."]}